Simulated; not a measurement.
{"formula": "NiRu3Sb8", "space_group": "P2/m", "property": "orbital make-up of the electronic states", "method": {"name": "r²SCAN, with Löwdin's projections of the states", "program": "our DFT code", "known_error": "In our tests on 61 crystals, our DFT code and VASP agreed within 0.05 eV on a centre and 1 point on a share nine times in ten, but another choice of orbitals often changes a share by 10 to 60% of itself, and typically moves a centre by 0.1 eV, or by 0.3 for an early metal's d and 0.7 for a metal's p."}, "notes": ["Our DFT code projects the states on free atoms' orbitals, made orthogonal by Löwdin's method, and our own script averages over energy, so counts and shares are approximate.", "A shell's centre is the mean energy of the middle 80% of its filled states, over all its element's atoms, and its marks are the means around their 10% and 90% points. Its count includes its share of the bonds, so a formally empty shell has one too.", "Energies are from the Fermi level, and states are counted down to −12 eV, or −17 for Sb 5s and Sb 5p. A shell may have gaps between its marks, so its centre is a mean and needn't be a level. Weight in a distant band can pull a mark far out, and the centre too.", "Densities of states are of both spins, and are converged to about 5%, except beside narrow peaks and in dips. Those at the Fermi level are averaged over about 0.1 eV, so beside a steep edge they take in its tail.", "The rest of the states lies in shells that aren't named, such as most elements' outer s, or in no orbital, as between the atoms. Most metals' empty p shells aren't projected on, so their neighbours' counts and shares take in part of that weight.", "These states are calculated without spin–orbit coupling, which would split Sb 5p."], "caution": "The crystal's structure or ground state is in some doubt; see the notes after the results.", "structure": {"cell": {"a": 5.875, "b": 3.302, "c": 13.268, "beta": 90.06}, "sites": [["Ni", "1a", 0, 0, 0], ["Ru", "1c", 0, 0, 0.5], ["Ru", "2n", 0.4975, 0.5, 0.2458], ["Sb", "2m", 0.1837, 0, 0.8218], ["Sb", "2m", 0.1875, 0, 0.3199], ["Sb", "2n", 0.3049, 0.5, 0.0674], ["Sb", "2n", 0.3158, 0.5, 0.5719]], "relaxed_in": "r²SCAN", "starting_structure": "a calculated one, made by putting other elements into a structure from the Materials Project or the Crystallography Open Database and relaxing it with the learned potential PET-OMat"}, "values": {"filled_shells": {"Ni 3d": {"electrons_per_atom": 8.9, "centre_eV": -2.64, "lower_mark_eV": -3.9, "upper_mark_eV": -1.6}, "Ru 4d": {"electrons_per_atom": 7.6, "centre_eV": -2.6, "lower_mark_eV": -5.1, "upper_mark_eV": -1.2}, "Sb 5s": {"electrons_per_atom": 1.7, "centre_eV": -9.72, "lower_mark_eV": -11.8, "upper_mark_eV": -5.2}, "Sb 5p": {"electrons_per_atom": 3.2, "centre_eV": -3.55, "lower_mark_eV": -7.2, "upper_mark_eV": -1.2}}, "states_at_the_fermi_level_per_eV_per_atom": 0.27, "mean_states_per_eV_per_atom_in_ranges_from_the_fermi_level": {"−1.5 to 0 eV": 0.53, "−0.3 to 0 eV": 0.21, "0 to 0.3 eV": 0.39, "0 to 1.5 eV": 0.42}, "shares_at_the_fermi_level_percent": {"Ru 4d": 49, "Sb 5p": 33, "Ni 3d": 9, "Sb 5s": 6, "the rest": 3}, "states_at_the_fermi_level_per_eV_per_atom_of_its_element": {"Ni 3d": 0.3, "Ru 4d": 0.53, "Sb 5s": 0.025, "Sb 5p": 0.13}}, "ground_state": {"method": "r²SCAN", "program": "our DFT code", "energy_above_hull_meV_per_atom": 25, "magnetic_order": "ferromagnetic", "kind_of_order_is_decided_in_this_method": false}, "notes_on_the_results": {"notes": ["Within 1.5 eV of the Fermi level the density of states, per eV and atom and averaged over about 0.1 eV, is highest (1.09) at −1.25 eV. Within 1.5 eV of the Fermi level it is lowest (0.069) at −0.45 eV.", "The remaining notes are on the crystal's structure and ground state.", "The magnetic order is undecided, since the lowest states are too close to rank with confidence. DFT often gives a metal weak moments that the real one lacks, so this one's may not be real."]}, "run_times": {"this_property": ["Our DFT code, r²SCAN single point with density of states (12 atoms, 198 k-points, 1,100-point k-mesh for the density of states, spin-polarised): 1.9 min on 16 vCPUs (AMD EPYC)."]}}